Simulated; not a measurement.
{"formula": "Au5In4Sn", "space_group": "I4/m", "property": "orbital make-up of the electronic states", "method": {"name": "r²SCAN, with Löwdin's projections of the states", "program": "our DFT code", "known_error": "In our tests on 61 crystals, our DFT code and VASP agreed within 0.05 eV on a centre and 1 point on a share nine times in ten, but another choice of orbitals often changes a share by 10 to 60% of itself, and typically moves a centre by 0.1 eV, or by 0.3 for an early metal's d and 0.7 for a metal's p."}, "notes": ["Our DFT code projects the states on free atoms' orbitals, made orthogonal by Löwdin's method, and our own script averages over energy, so counts and shares are approximate.", "A shell's centre is the mean energy of the middle 80% of its filled states, over all its element's atoms, and its marks are the means around their 10% and 90% points. Its count includes its share of the bonds, so a formally empty shell has one too.", "Energies are from the Fermi level, and states are counted down to −12 eV, or −17 for In 5s, In 5p, Sn 5s and Sn 5p. A shell may have gaps between its marks, so its centre is a mean and needn't be a level. Weight in a distant band can pull a mark far out, and the centre too.", "Densities of states are of both spins, and are converged to about 5%, except beside narrow peaks and in dips. Those at the Fermi level are averaged over about 0.1 eV, so beside a steep edge they take in its tail.", "The rest of the states lies in shells that aren't named, such as most elements' outer s, or in no orbital, as between the atoms. Most metals' empty p shells aren't projected on, so their neighbours' counts and shares take in part of that weight.", "These states are calculated without spin–orbit coupling, which would split Au 5d, In 5p and Sn 5p."], "structure": {"cell": {"a": 8.984, "c": 5.685}, "sites": [["Au", "2a", 0, 0, 0], ["Au", "8h", 0.2022, 0.3974, 0], ["In", "8h", 0.0972, 0.6971, 0], ["Sn", "2b", 0, 0, 0.5]], "relaxed_in": "r²SCAN", "starting_structure": "a calculated one from the Alexandria database"}, "values": {"filled_shells": {"Au 5d": {"electrons_per_atom": 9.6, "centre_eV": -4.73, "lower_mark_eV": -5.7, "upper_mark_eV": -3.8}, "In 5s": {"electrons_per_atom": 1.5, "centre_eV": -5.07, "lower_mark_eV": -7.9, "upper_mark_eV": -0.9}, "In 5p": {"electrons_per_atom": 1.8, "centre_eV": -3.72, "lower_mark_eV": -7.3, "upper_mark_eV": -0.6}, "Sn 5s": {"electrons_per_atom": 1.7, "centre_eV": -7.0, "lower_mark_eV": -9.4, "upper_mark_eV": -1.6}, "Sn 5p": {"electrons_per_atom": 2.5, "centre_eV": -3.47, "lower_mark_eV": -6.5, "upper_mark_eV": -0.4}}, "states_at_the_fermi_level_per_eV_per_atom": 0.35, "mean_states_per_eV_per_atom_in_ranges_from_the_fermi_level": {"−1.5 to 0 eV": 0.33, "−0.3 to 0 eV": 0.38, "0 to 0.3 eV": 0.34, "0 to 1.5 eV": 0.4}, "shares_at_the_fermi_level_percent": {"In 5p": 40, "Sn 5p": 17, "In 5s": 16, "Au 5d": 10, "Sn 5s": 2, "the rest": 14}, "states_at_the_fermi_level_per_eV_per_atom_of_its_element": {"Au 5d": 0.069, "In 5s": 0.14, "In 5p": 0.35, "Sn 5s": 0.075, "Sn 5p": 0.6}}, "ground_state": {"method": "r²SCAN", "program": "our DFT code", "energy_above_hull_meV_per_atom": 63, "magnetic_order": "none"}, "notes_on_the_results": {"notes": ["Within 1.5 eV of the Fermi level the density of states, per eV and atom and averaged over about 0.1 eV, is highest (0.44) at +1.40 eV. Within 1.5 eV of the Fermi level it is lowest (0.30) at −0.80 eV."]}, "run_times": {"this_property": ["Our DFT code, r²SCAN single point with density of states (10 atoms, 8×8×8 k-mesh, 14×14×14 k-mesh for the density of states): 41 s on 16 vCPUs (AMD EPYC)."]}}